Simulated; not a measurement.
{"formula": "Pd8Au2Al", "space_group": "C2/m", "property": "Bader charges", "method": {"name": "r²SCAN, with Bader's analysis of the density", "program": "our DFT code", "known_error": "In our tests on over 100 crystals, our DFT code's and VASP's mean charges of an element differed by 0.01 e in the median, and by about 0.3 e at most, in perchlorates, where our DFT code's match a calculation with all the electrons."}, "notes": ["Sites are numbered by element in the order of the structure's list, and are given only where an element's atoms differ by 0.05 e or more.", "A Bader charge is not an oxidation state: in a salt it's usually smaller, and in an alloy it also counts how the atoms share the space.", "Our own script averages the atoms' charges, and gives any maximum of the density on a bond between two like atoms of a non-metal or metalloid to those atoms.", "Electrons between the atoms, as in an electride, count as an atom's unless the density has a maximum there.", "The values leave out spin–orbit coupling."], "structure": {"cell": {"a": 14.1, "b": 3.95, "c": 6.264, "beta": 106.29}, "sites": [["Pd", "4i", 0.0871, 0, 0.4405], ["Pd", "4i", 0.1768, 0, 0.9084], ["Pd", "4i", 0.3691, 0, 0.8297], ["Pd", "4i", 0.4563, 0, 0.2713], ["Au", "4i", 0.2746, 0, 0.3614], ["Al", "2a", 0, 0, 0]], "relaxed_in": "r²SCAN", "starting_structure": "a calculated one from the Alexandria database"}, "values": {"mean_charges_e": {"Pd": -0.19, "Au": -0.14, "Al": 1.83}, "charges_of_unlike_sites_e": {"Pd1": -0.15, "Pd2": -0.14, "Pd3": -0.27, "Pd4": -0.21}, "mean_basin_volumes_Å3": {"Pd": 15.8, "Au": 17.2, "Al": 6.9}}, "ground_state": {"method": "r²SCAN", "program": "our DFT code", "energy_above_hull_meV_per_atom": 6, "magnetic_order": "none"}, "run_times": {"this_property": ["Our DFT code, r²SCAN single point with Bader charges (11 atoms, 600 k-points): 23 s on 16 vCPUs (AMD EPYC)."]}}